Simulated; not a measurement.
{"formula": "Y4SiPTe2", "space_group": "P2/m", "property": "relaxed structure and formation energy", "method": {"name": "r²SCAN+rVV10", "program": "dft"}, "notes": ["A learned potential took the relaxation's first steps, and DFT finished it. No distortion of lower symmetry was looked for, except any that an order of spins or orbitals brings, so the crystal may be unstable against one.", "The values with spin–orbit coupling rest on a further run, with no atom moved. All the others leave it out.", "The hull is built from a list of measured and predicted phases of these elements, in the same method. Most of those were relaxed by a learned potential and then loosely by DFT, which in a few left the potential's cell as it was.", "In our tests the cohesive energies of 22 transition metals missed by 0.4 eV per atom on average, and a compound carries its elements' errors in proportion.", "The states at the Fermi level are averaged over about 0.1 eV.", "A label such as Y1 counts that element's sites, in the structure's order.", "Our list of phases has no other structure of this formula, so none was compared."], "structure": {"cell": {"a": 7.217, "b": 4.167, "c": 7.437, "beta": 108.97}, "sites": [["Y", "2m", 0.2612, 0, 0.7856], ["Y", "2n", 0.2397, 0.5, 0.2172], ["Si", "1a", 0, 0, 0], ["P", "1e", 0.5, 0.5, 0], ["Te", "1f", 0, 0.5, 0.5], ["Te", "1g", 0.5, 0, 0.5]], "relaxed_in": "r²SCAN+rVV10", "before_relaxation": {"source": "a calculated one from the Alexandria database", "space_group": "P2/m", "cell": {"a": 7.241, "b": 4.179, "c": 7.464, "beta": 108.82}, "sites": [["Y", "2m", 0.2624, 0, 0.7864], ["Y", "2n", 0.2391, 0.5, 0.2167], ["Si", "1a", 0, 0, 0], ["P", "1e", 0.5, 0.5, 0], ["Te", "1f", 0, 0.5, 0.5], ["Te", "1g", 0.5, 0, 0.5]]}}, "values": {"formation_energy_eV_per_atom": -1.581, "energy_above_hull_meV_per_atom": 1, "cohesive_energy_eV_per_atom": 5.42, "band_gap_eV": 0.0, "states_at_fermi_level_per_eV_per_atom": 0.28, "unenhanced_sommerfeld_coefficient_mJ_per_K2_per_mol_of_atoms": 0.65, "density_g_per_cm3": 5.26, "volume_Å3_per_atom": 26.44, "magnetic_order": "none", "formation_energy_with_spin_orbit_eV_per_atom": -1.577, "band_gap_with_spin_orbit_eV": 0.0, "states_at_fermi_level_with_spin_orbit_per_eV_per_atom": 0.28, "dimensions_of_bonding": 3, "is_polar": false, "nearest_neighbours_Å": {"Y–P": 2.84, "Y–Si": 2.84, "Y–Te": 3.12}, "neighbours": {"Y1": "1 Si at 2.84 Å, 2 P at 2.84 Å and 3 Te (2 at 3.13 and 1 at 3.14 Å)", "Y2": "1 P at 2.85 Å, 2 Si at 2.85 Å and 3 Te (2 at 3.12 and 1 at 3.13 Å) [YPTe₃, all to one side, with angles of 84, 91 and 173°]", "Si": "6 Y (2 at 2.84 and 4 at 2.85 Å) [octahedron, angles 86 to 94°]", "P": "6 Y (4 at 2.84 and 2 at 2.85 Å)", "Te1": "6 Y at 3.13 Å", "Te2": "6 Y (4 at 3.12 and 2 at 3.14 Å)"}, "shortest_distances_of_other_pairs_Å": {"Y–Y": 3.86}, "lowest_mixture_of_other_formulas": [{"formula": "Y3SiTe2", "space_group": "Fddd", "share_of_atoms": 0.562, "formation_energy_eV_per_atom": -1.46, "structure_is_by_analogy": true}, {"formula": "Y3P2Te", "space_group": "P6_3/mmc", "share_of_atoms": 0.375, "formation_energy_eV_per_atom": -1.874, "structure_is_by_analogy": true}, {"formula": "YSi", "space_group": "Cmcm", "share_of_atoms": 0.062, "formation_energy_eV_per_atom": -0.925, "structure_is_from": "the Materials Project"}], "energy_above_that_mixture_meV_per_atom": 1}, "notes_on_the_results": {"notes": ["Through its 2 P and 3 Te, Y1 shares edges with 8 Y, and corners with 9 Y (Y–P/Te–Y 83 to 180°). Through its 1 P and 3 Te, Y2 shares edges with 5 Y, and corners with 10 Y (Y–P/Te–Y 83 to 180°). That count leaves out Si.", "The formation energy is relative to hcp Y (ferromagnetic in r²SCAN+rVV10, unlike the real metal; the moments lower that metal by about 40 meV per Y atom), diamond Si, black P (measured enthalpies usually start from red P or else from white P, which lies higher) and trigonal Te.", "The relaxed crystal is itself among the listed phases, one from Alexandria.", "No lower state came from starting with parallel spins."], "on_the_method": {"known_error": "On compounds with a large volume per atom in our tests, it missed measured formation enthalpies by 0.06 eV per atom and volumes by 1.7% on average. Its competing phases and elements may have used any of our builds. Put on one zero, their energies agreed within 0.13 meV per atom in nine of ten, but about one magnetic run in fifty ended in another state."}}, "run_times": {"relaxation_and_ground_state": ["The learned potential PET-MAD, first guess at the structure, which DFT may not use (8 atoms): 15 s on 4 vCPUs (AMD EPYC).", "r²SCAN+rVV10 single point, 2 runs (8 atoms): 11 s (144 k-points, light settings) and 16 s (48 k-points, spin-polarised) on 4 vCPUs (AMD EPYC).", "r²SCAN+rVV10 single point, 3 runs (8 atoms): from 7 s (420 k-points) to 8 s (144 k-points, spin-polarised, light settings) on 16 vCPUs (AMD EPYC), summing to 23 s.", "r²SCAN+rVV10 relaxation (8 atoms, 168 k-points, 5 steps): 9 s on 16 vCPUs (AMD EPYC).", "r²SCAN+rVV10 single point with band energies (8 atoms, 240 k-points, bands at 299 k-points): 13 s on 16 vCPUs (AMD EPYC).", "r²SCAN+rVV10 single point with density of states (8 atoms, 96 k-points, 768-point k-mesh for the density of states): 9 s on 16 vCPUs (AMD EPYC).", "r²SCAN+rVV10+SOC single point with density of states (8 atoms, 96 k-points, 768-point k-mesh for the density of states): 31 s on 16 vCPUs (AMD EPYC).", "Together these used 25 vCPU-minutes."]}}